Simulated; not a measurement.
{"formula": "C12H12ClCuN4O4S4", "space_group": "P-1", "property": "refractive index and optical absorption", "method": {"name": "r²SCAN+rVV10 by independent particles, moved to HSE06's gap, without excitons, local fields, phonons or spin–orbit coupling", "program": "dft", "known_error": "In our tests on 54 crystals with direct gaps over 1.2 eV, it missed the refractive index measured below the gap by 3% on average, while Abbe numbers were about a quarter too high, and absorption near the edge was often only half the measured."}, "notes": ["Local fields would lower the index and the absorption most for light polarised perpendicular to its layers. In our tests on four layered semiconductors, that index less the one within the layers was 0.2 to 0.6 too high, so a large birefringence may be half the real one, and a small one many times too small or of the wrong sign.", "The onsets share the error of HSE06's gap. In our tests on 80 compounds of Cu or Ag, HSE06 missed the measured gap by 0.35 eV on average, and was usually too narrow.", "Coordinates of k are in the reciprocal axes of the conventional cell.", "The remaining notes are on the crystal's structure and ground state.", "r²SCAN+rVV10 puts Cu's and Ag's filled d levels too high, so such a compound's gap is typically 0.6 to 1.1 eV too narrow, and can close."], "values": {"refractive_index_at_long_wavelengths": 1.91, "electronic_permittivity": 3.66, "refractive_index_at_589_nm": 2.01, "refractive_index_at_589_nm_by_polarisation": {"at 34° from a": 1.9, "at 33° from b": 1.92, "perpendicular to the ab plane": 2.2}, "birefringence_at_long_wavelengths": 0.198, "birefringence_at_589_nm": 0.293, "abbe_number": 10, "onset_of_direct_absorption_at_1_per_μm_eV": 3.23, "onset_above_band_gap_eV": 0.04, "onset_of_direct_absorption_at_10_per_μm_eV": 3.27, "direct_absorption_at_589_nm_per_μm": 0, "efficiency_of_an_ideal_solar_cell_0.5_μm_thick_by_direct_absorption_percent": 2.6}, "structure": {"cell": {"a": 7.433, "b": 7.532, "c": 16.018, "alpha": 95.82, "beta": 90.6, "gamma": 91.38}, "sites": [["Cu", "2i", 0.2087, 0.2487, 0.2531], ["C", "2i", 0.1255, 0.7582, 0.8626], ["C", "2i", 0.1741, 0.7594, 0.1509], ["C", "2i", 0.186, 0.9259, 0.3561], ["C", "2i", 0.2141, 0.6111, 0.3621], ["C", "2i", 0.2083, 0.7836, 0.4053], ["C", "2i", 0.215, 0.8098, 0.4931], ["C", "2i", 0.2622, 0.7035, 0.6538], ["C", "2i", 0.3164, 0.1773, 0.4945], ["C", "2i", 0.2952, 0.7763, 0.9031], ["C", "2i", 0.3111, 0.788, 0.9905], ["C", "2i", 0.3282, 0.3233, 0.0169], ["C", "2i", 0.4442, 0.7857, 0.8502], ["O", "2i", 0.1665, 0.2958, 0.6863], ["O", "2i", 0.2257, 0.0977, 0.7888], ["O", "2i", 0.3016, 0.4054, 0.816], ["O", "2i", 0.4668, 0.2221, 0.7162], ["N", "2i", -0.0108, 0.7437, 0.8264], ["N", "2i", 0.1679, 0.045, 0.3165], ["N", "2i", 0.2189, 0.4705, 0.3254], ["N", "2i", 0.4322, 0.2084, 0.1931], ["H", "2i", 0.0493, 0.7779, 0.1853], ["H", "2i", 0.1673, 0.7996, 0.6814], ["H", "2i", 0.2146, 0.6209, 0.1483], ["H", "2i", 0.2109, 0.2397, 0.4612], ["H", "2i", 0.2399, 0.3804, 0.9724], ["H", "2i", 0.278, 0.8488, 0.1807], ["H", "2i", 0.2562, 0.5837, 0.6864], ["H", "2i", 0.3787, 0.2739, 0.5421], ["H", "2i", 0.2533, 0.2284, 0.0507], ["H", "2i", 0.3899, 0.4292, 0.0599], ["H", "2i", 0.3983, 0.7611, 0.6564], ["H", "2i", 0.4179, 0.1226, 0.4513], ["S", "2i", 0.1156, 0.8172, 0.0478], ["S", "2i", 0.199, 0.6231, 0.5475], ["S", "2i", 0.2292, 1.0078, 0.5559], ["S", "2i", 0.5034, 0.7824, 0.0497], ["Cl", "2i", 0.2914, 0.2546, 0.7519]], "relaxed_in": "r²SCAN+rVV10", "starting_structure": "a measured one from the Crystallography Open Database"}, "ground_state": {"method": "r²SCAN+rVV10", "program": "dft", "energy_above_hull_meV_per_atom": 544, "magnetic_order": "none"}, "notes_on_the_results": {"notes": ["Every transition is moved up by 1.02 eV, which makes the least direct gap 3.23 eV, as in HSE06. The band gap in HSE06 is 3.20 eV, and without phonons nothing is absorbed between the two.", "The transition across r²SCAN+rVV10's least direct gap, at the zone-boundary point k = (0, 0.5, 0), is weak: its Kane energy 2|p|²/m is 0.47 eV, as a mean over polarisations. The first transition at that point whose mean Kane energy is 1 eV or more lies 1.36 eV higher. But absorption is strong just above that gap, so the transition across the least direct gap doesn't describe the edge.", "The polarisations' onsets lie close together: their spread, from where one reaches 1 per μm to where all do, is 0.07 eV.", "Up to 10 eV, the mean ε₂, smoothed by 0.1 eV, has 6 peaks, of which the lowest in energy and the most prominent are 3.7 at 3.4 eV, 4.7 at 4.5 eV, 2.3 at 5.8 eV and 3.5 at 8.9 eV.", "Sunlight (AM1.5G) offers 1.1 mA/cm² above the band gap of 3.20 eV, of which a film 500 nm thick on a mirror, with no reflection at its front, absorbs 1.0. With only the radiative loss of a perfect absorber with that gap, a film's efficiency would be 2.6%.", "The remaining notes are on the crystal's structure and ground state.", "Its volume ends 7% smaller than in the measured structure from which it began. The calculation leaves out thermal and zero-point expansion."]}, "run_times": {"this_property": ["HSE06 single point with band energies (76 atoms, 8 k-points, bands at 5 k-points): 43 s on 32 vCPUs (AMD EPYC).", "r²SCAN+rVV10 single point with independent-particle optics (76 atoms, 24 k-points, 12-point k-mesh for the optics, 356 bands, k·p interpolation between the k-points): 62 s on 16 vCPUs (AMD EPYC).", "r²SCAN+rVV10 single point with independent-particle optics (76 atoms, 24 k-points, 1 k-point for the optics, 102 empty bands): 54 s on 16 vCPUs (AMD EPYC).", "Together these used 54 vCPU-minutes."]}}